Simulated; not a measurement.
{"formula": "Sr6In5", "space_group": "Immm", "property": "Bader charges", "method": {"name": "r²SCAN, with Bader's analysis of the density", "program": "our DFT code", "known_error": "In our tests on over 100 crystals, our DFT code's and VASP's mean charges of an element differed by 0.01 e in the median, and by about 0.3 e at most, in perchlorates, where our DFT code's match a calculation with all the electrons."}, "notes": ["Sites are numbered by element in the order of the structure's list, and are given only where an element's atoms differ by 0.05 e or more.", "A Bader charge is not an oxidation state: in a salt it's usually smaller, and in an alloy it also counts how the atoms share the space.", "Our own script averages the atoms' charges, and gives any maximum of the density on a bond between two like atoms of a non-metal or metalloid to those atoms.", "Electrons between the atoms, as in an electride, count as an atom's unless the density has a maximum there."], "caution": "The crystal's structure or ground state is in some doubt; see the notes after the results.", "values": {"mean_charges_e": {"Sr": 1.26, "In": -1.51}, "charges_of_unlike_sites_e": {"In1": -1.87, "In2": -1.19, "In3": -1.66}, "mean_basin_volumes_Å3": {"Sr": 24.0, "In": 51.2}}, "structure": {"cell": {"a": 5.706, "b": 8.185, "c": 17.133}, "sites": [["Sr", "4g", 0, 0.2493, 0], ["Sr", "8l", 0, 0.2489, 0.3367], ["In", "2b", 0, 0.5, 0.5], ["In", "4i", 0, 0, 0.1712], ["In", "4j", 0.5, 0, 0.3283]], "relaxed_in": "r²SCAN", "starting_structure": "a calculated one from the Alexandria database"}, "ground_state": {"method": "r²SCAN", "program": "our DFT code", "energy_above_hull_meV_per_atom": 39, "magnetic_order": "ferrimagnetic"}, "notes_on_the_results": {"notes": ["The remaining notes are on the crystal's structure and ground state.", "DFT often gives a metal weak moments that the real one lacks, so this one's may not be real."]}, "run_times": {"this_property": ["Our DFT code, r²SCAN single point with Bader charges (11 atoms, 240 k-points, spin-polarised): 61 s on 16 vCPUs (AMD EPYC)."]}}